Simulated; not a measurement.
{"formula": "SrCaCu2O4", "space_group": "Amm2", "property": "magnetic ground state among collinear orders", "method": {"name": "r²SCAN", "program": "dft", "known_error": "On insulators without a U in our tests, it told rightly whether a magnet has a net moment or is an antiferromagnet in 124 of 135, missed measured ordered moments by 0.4 μB on average, and gave an order to 9 of 22 that really have none. Its competing phases and elements may have used any of our builds. Put on one zero, their energies agreed within 0.13 meV per atom in nine of ten, but about one magnetic run in fifty ended in another state."}, "notes": ["The moments are spins alone, and a site's is that within a sphere whose radius is about 0.4 of its atom's shortest bond.", "A label such as Cu1 counts that element's sites, in the structure's order."], "caution": "Some of these results are doubtful; see the notes after them.", "structure": {"cell": {"a": 3.871, "b": 3.452, "c": 16.032}, "sites": [["Sr", "2a", 0, 0, 0], ["Ca", "2b", 0.5, 0, 0.3395], ["Cu", "2a", 0, 0, 0.7334], ["Cu", "2b", 0.5, 0, 0.6093], ["O", "2a", 0, 0, 0.6156], ["O", "2a", 0, 0, 0.8502], ["O", "2b", 0.5, 0, 0.4881], ["O", "2b", 0.5, 0, 0.7297]], "relaxed_in": "r²SCAN", "starting_structure": "a calculated one from the Materials Project"}, "values": {"magnetic_order": "antiferromagnetic", "kind_of_order_is_decided_in_this_method": true, "net_moment_μB_per_formula_unit": 0.0, "site_moments_μB": {"Cu1": [0.5, -0.5], "Cu2": [0.51, -0.51], "O1": [0.06, -0.06], "O2": [0.07, -0.07], "O3": [0.07, -0.07], "O4": [0.07, -0.07]}, "list_of_orders": [{"order": "the ground state's order (spins opposed in half of the Cu1–Cu2 pairs at 2.78 Å, all of the Cu1–Cu1 pairs at 3.46 Å, all of the Cu2–Cu2 pairs at 3.46 Å, all of the Cu1–Cu1 pairs at 3.88 Å and all of the Cu2–Cu2 pairs at 3.88 Å)", "energy_meV_per_magnetic_atom": -89}, {"order": "spins opposed in half of the Cu1–Cu2 pairs at 2.78 Å, none of the Cu1–Cu1 pairs at 3.46 Å, none of the Cu2–Cu2 pairs at 3.46 Å, all of the Cu1–Cu1 pairs at 3.88 Å and all of the Cu2–Cu2 pairs at 3.88 Å", "energy_meV_per_magnetic_atom": -88}, {"order": "no moments", "energy_meV_per_magnetic_atom": 0}]}, "ground_state": {"method": "r²SCAN", "program": "dft", "energy_above_hull_meV_per_atom": 26}, "notes_on_the_results": {"notes": ["By their coarse meshes of k-points, the list's energies can be several meV off.", "Spins are opposed in half of the Cu1–Cu2 pairs at 2.78 Å and in all of the Cu1–Cu1 pairs at 3.45 Å. The spins form (111) layers 1.0 to 1.6 Å apart, two up and two down. The pairs that O bridges at over 140° are Cu–O–Cu at 3.87 Å (174 to 176°), all opposed.", "This is the lowest state found from 11 collinear starts. The list's distances and energies, per Cu, are from rougher runs with fewer k-points, on the structure relaxed from parallel spins. With the two compared states relaxed and with the full k-points, this state lies 90 meV per Cu below the state without moments. The list leaves out further states, from +31 up. In the list, the state at 0 is a metal.", "Without a U, the gap in r²SCAN of a compound with moments on an open d shell can be several times too narrow."]}}